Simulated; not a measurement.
{"formula": "SiO2", "space_group": "I-42d", "property": "core-level shift in X-ray photoemission", "of": {"line": "O 1s", "reference": "IrO₂, in space group 136"}, "method": {"name": "r²SCAN without spin–orbit coupling, with a core electron taken out of one atom in a supercell of 48 atoms, and the valence electrons relaxed (ΔSCF). Our own script subtracts the reference crystal's result", "program": "VASP 6.6.1, with our DFT code and pydefect 0.10.1 for a charged supercell's images", "known_error": "In our tests on 16 lines of oxides with a gap, 11 shifts were 0.4 to 1.5 eV above the measured ones, by 1.1 on average, and the others, which were Ti's and those of the narrow-gap Bi₂O₂Se, were up to 0.8 below them."}, "notes": ["The hole leaves the supercell charged. The screening part includes a correction of +1.08 eV for its periodic images, with the electrons' permittivity of 2.1 to 2.2 that our DFT code gives in r²SCAN.", "Counted from the valence band's top, as the known error's measurements of such crystals are too, a shift tells as much of that top as of the atom's charge. Counted from the Fermi level, as most spectra are, the line would lie higher by up to that top's real distance from the conduction band. The top is r²SCAN's, whose error differs between kinds of state, so a small shift between two crystals with unlike tops may be the functional's.", "A positive shift is a higher binding energy than the reference's. The initial-state part is from the level's depth in the ground state, and the screening part is positive where the hole is screened less well than in the reference. Satellites, vibrations and surfaces are left out.", "The level's depth is from the crystal's own cell, and the screening part from two runs of the supercell with the same settings, with the hole and without. There the hole's atom is a species of its own, and the others may have softer PAW files.", "The reference was calculated at its measured structure.", "The remaining notes are on the crystal's structure and ground state.", "A real form can lie above another if it is made at high pressure or temperature. DFT can also misrank two forms, as r²SCAN puts rutile above anatase, and hcp Co above bcc.", "The gap in r²SCAN is typically 20 to 30% too narrow, by our tests."], "caution": "The crystal's structure or ground state is in some doubt; see the notes after the results.", "values": {"binding_energy_from_the_valence_band_top_eV": 529.53, "binding_energy_shift_eV": -0.47, "initial_state_part_eV": -4.06, "screening_part_eV": 3.59, "counted_from": "the valence band's top", "reference_counted_from": "the Fermi level"}, "structure": {"cell": {"a": 4.951, "c": 7.315}, "sites": [["Si", "4a", 0, 0, 0], ["O", "8d", 0.0972, 0.25, 0.125]], "relaxed_in": "r²SCAN", "starting_structure": "a calculated one from the Materials Project"}, "ground_state": {"method": "r²SCAN", "program": "our DFT code", "energy_above_hull_meV_per_atom": 6, "magnetic_order": "none"}, "notes_on_the_results": {"notes": ["The remaining notes are on the crystal's structure and ground state.", "The crystal lies 6 meV per atom above another structure of this formula, a measured one (COD 9005017) in space group P3_221."]}, "run_times": {"this_property": ["Our DFT code, r²SCAN DFPT permittivity and Born charges with their ground state (6 atoms, 5×5×5 k-mesh, further k-points of its own for the field's response): 9 s on 4 vCPUs (AMD EPYC).", "pydefect, image-charge correction: 2 s on 4 vCPUs (Intel Xeon).", "Its runs, timed or not, include those on its reference."]}}